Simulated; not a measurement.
{"material": "amorphous Ag₂₀Ge₁₉Si₁₁S₅₀", "nominal_atomic_percent": {"Ag": 20.0, "Ge": 19.0, "S": 50.0, "Si": 11.0}, "how_its_cells_were_made": "The learned potential PET-MAD-S 1.6 cooled 6 melts of about 100 atoms (starting temperature 1600 to 1900 K) at 18 to 21 K/ps, under 1 GPa and with its pressure corrected to DFT's, to 45% of their starting temperature, and then to 300 K in a few ps. VASP, in r²SCAN+rVV10 without spin, then relaxed each glass's atoms and volume at 0 K. The melts were cooled under a load, which was chosen to bring six trial glasses near their measured densities. So fast a quench leaves more disorder than a real glass has, and the composition may really crystallise or unmix.", "cells": 6, "density": {"method": "The volume that VASP's r²SCAN+rVV10 gave after the learned potential's quench.", "known_error": "It was about 4% under the measured density in 32 chalcogenide glasses and films.", "g_per_cm3": 4.13}, "thermal_conductivity": {"method": "Calculated by the harmonic theory of Allen and Feldman, in r²SCAN+rVV10 without spin, by our plane-wave PAW DFT code. That relaxed each cell's atoms again at its volume, to 0.003 eV/Å, and found its force constants by perturbation theory, at 420 eV and Γ. They were interpolated to 4×4×4 wavevectors, with the long-ranged forces of the Born charges. Those forces are left out in cell 5, where the filled and empty levels at that k-point, which may be a defect's, lie within 0.5 eV, and the levels there are smeared by 0.05 eV. A mode's diffusivity sums its couplings to the others by the heat flux, and we gave that sum's delta function a Gaussian's standard deviation of 0.57 to 0.59 meV, which is four spacings of the lower half of the modes. The modes have Bose–Einstein statistics, and the structure is frozen at every temperature. Anharmonicity, the long free paths of sound waves, any electrons' heat and a film's interfaces are left out.", "known_error": "It usually reads low, and it failed its check on changes. For about 35 chalcogenide glasses and films at room temperature, it gave a median of about 0.75 of the measured value, and 0.6 to 1.15 for eight in ten. Most bulk selenides read about 0.7, as did Ge₂Sb₂Te₅, the best-measured film, while one laboratory's films and two Te-rich glasses mostly read high. It followed the changes among bulk Ge–Ga–Se glasses, but among like tellurides it did worse than assuming none. Other temperatures are unchecked, and many such glasses soften or crystallise below 600 K.", "numerical_tests": "In tests on about ten chalcogenide cells, another k-point moved the value at 300 K by up to 4%, and the recommended 500 eV by about 1% at most. Leaving out the Born charges' forces lowered it by 2 to 6%. VASP's force constants, with our own sum, gave 7% more in one cell. Twice the atoms moved GeSe₂'s by −1 ± 3%.", "at_300_k_w_per_m_k": 0.23, "its_standard_error_over_the_cells": 0.006, "by_cell_at_300_k_w_per_m_k": {"1": 0.226, "2": 0.214, "3": 0.243, "4": 0.216, "5": 0.249, "6": 0.232}, "thermal_diffusivity_at_300_k_mm2_per_s": 0.136, "by_temperature_w_per_m_k": {"100 K": 0.185, "150 K": 0.208, "200 K": 0.22, "250 K": 0.226, "300 K": 0.23, "400 K": 0.234, "500 K": 0.237, "600 K": 0.238}}, "minimum_thermal_conductivity": {"method": "Cahill and Pohl's formula, for comparison, with the speeds of sound from Voigt's averages of VASP's r²SCAN+rVV10 elastic constants. For those a learned potential proposed how the ions follow a strain.", "known_error": "It reads high. For about 35 chalcogenides, the value at 300 K was a median 1.3 times the measured one, and 1.1 to 2.1 for eight in ten. Such cells' Young's moduli average about 14% under the measured ones, so the speeds are probably a little low.", "longitudinal_and_transverse_speeds_km_per_s": [3.6, 1.81], "at_300_k_w_per_m_k": 0.49, "at_high_temperature_w_per_m_k": 0.51}, "thermodynamics": {"method": "Our harmonic sums over the same r²SCAN+rVV10 modes of our DFT code, at constant volume.", "known_error": "They weren't checked against measurements. They leave out anharmonicity, expansion, the glass transition and the configurational entropy.", "heat_capacity_j_per_g_k": {"100 K": 0.259, "150 K": 0.327, "200 K": 0.368, "250 K": 0.394, "300 K": 0.41, "400 K": 0.429, "500 K": 0.439, "600 K": 0.444}, "vibrational_entropy_at_300_k_j_per_k_and_mole_of_atoms": 34.3, "zero_point_energy_mev_per_atom": 38.5}, "vibrations": {"method": "Our sums over the same harmonic r²SCAN+rVV10 modes and Allen–Feldman diffusivities of our DFT code, with the cells pooled. A participation ratio is 1 where all atoms share a mode's energy equally.", "known_error": "They weren't checked against measurements. In four cells of various glasses, VASP's wavenumbers agreed within about 5 cm⁻¹ (root mean square). So small a cell describes the lowest band poorly, and overstates a localised mode's participation ratio.", "columns": ["per cent of the modes", "their mean diffusivity in mm²/s", "per cent of the conductivity at 300 K", "their mean participation ratio at Γ", "per cent of the infrared intensity at Γ, by the Born charges of cells 1, 2, 3, 4 and 6"], "by_wavenumber_per_cm": {"0 to 50": [12.4, 0.247, 25.1, 0.16, 0.8], "50 to 100": [18.3, 0.22, 32.6, 0.32, 2.4], "100 to 150": [13.3, 0.163, 17.4, 0.36, 4.0], "150 to 200": [11.7, 0.111, 10.1, 0.32, 5.5], "200 to 250": [10.9, 0.074, 6.0, 0.23, 7.5], "250 to 300": [9.7, 0.062, 4.2, 0.16, 14.3], "300 to 350": [6.7, 0.045, 2.0, 0.1, 12.0], "350 to 400": [5.1, 0.02, 0.7, 0.08, 5.6], "400 to 450": [1.7, 0.01, 0.1, 0.06, 4.0], "450 to 500": [3.5, 0.03, 0.6, 0.06, 16.5], "500 to 550": [4.0, 0.039, 0.8, 0.06, 17.3], "550 to 600": [2.5, 0.029, 0.3, 0.05, 9.6], "600 to 650": [0.1, 0.002, 0.0, 0.03, 0.3]}}, "dielectric_response": {"method": "Perturbation theory in r²SCAN+rVV10 by our DFT code, on one shifted k-point, with the ions' part from the harmonic modes at Γ. One soft mode can dominate that part in a cell, so these are medians over cells 1, 2, 3, 4 and 6.", "known_error": "These weren't checked against measurements, and defect levels in a quenched cell's gap can inflate them. In 99 chalcogenide cells the electronic constant was a median 6% above that of a method in VASP, and the static one 9%. In cells 2, 3 and 4, the program warned that the k-points may be too few for this response.", "electronic_dielectric_constant": 7.91, "static_dielectric_constant": 15.4, "mean_born_charges_e": {"Ag": 1.08, "Ge": 2.23, "S": -1.93, "Si": 2.97}}, "run_times": ["r²SCAN+rVV10 relaxation, perturbation theory with a field and Allen–Feldman sums in our DFT code, 5 runs (100 atoms): 716 to 1,097 s each on 16 vCPUs (AMD EPYC).", "r²SCAN+rVV10 relaxation, perturbation theory and Allen–Feldman sums in our DFT code (100 atoms): 733 s on 16 vCPUs (AMD EPYC)."]}